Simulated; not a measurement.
{"formula": "La2ScRhO6", "space_group": "P2_1/c", "property": "surface energy and band edges", "of": {"face": "(0 1 0)", "termination": "2 O, with La at 0.93 Å beneath it as cut"}, "method": {"name": "r²SCAN on a slab, with HSE06 for the band edges that are marked so", "program": "dft", "known_error": "In our tests on ten faces, ionisation energies were on average 0.4 eV off in HSE06 and 0.8 in r²SCAN, and up to 1.1 and 1.7 too low (MgO), and seven faces' affinities 0.3 and 0.4 eV off on average, and up to 0.9 and 1.2; the surface energy is untested."}, "notes": ["The band edges are the crystal's own, and leave out the face's states in the gap.", "The cut breaks 13.4 La–O (2.52 to 2.68 Å), 4.5 Rh–O (2.05 Å) and 4.5 Sc–O (2.08 Å) bonds per nm², for the two new faces together.", "The slab is bare and stoichiometric. A learned potential (PET-OMat) chose its cut and starting positions, from which r²SCAN relaxed it, with its middle held. A reconstruction may have been missed.", "The remaining notes are on the crystal's structure and ground state.", "In our tests on compounds of Rh, Ir, Pd, Pt or Au with oxygen or a halogen, the gap in r²SCAN was typically 30 to 50% narrower than HSE06's, which may itself be too wide."], "values": {"surface_energy_J_per_m2": 1.46, "ionisation_energy_eV": 4.75, "electron_affinity_eV": 2.65, "ionisation_energy_hse06_eV": 5.61, "electron_affinity_hse06_eV": 2.01, "gap_at_face_eV": 1.04, "filled_surface_states_above_valence_top_eV": 0.11, "empty_surface_states_below_conduction_bottom_eV": 0.96, "tensile_surface_stress_averaged_over_directions_N_per_m": 0.4, "outer_atoms_move_out_from_slab_middle_A": {"O": -0.28}}, "structure": {"cell": {"a": 5.618, "b": 5.716, "c": 9.741, "beta": 124.95}, "sites": [["La", "4e", 0.2611, 0.0455, 0.7507], ["Sc", "2a", 0, 0, 0], ["Rh", "2d", 0.5, 0, 0.5], ["O", "4e", 0.1636, 0.0239, 0.2518], ["O", "4e", 0.255, 0.7062, 0.0472], ["O", "4e", 0.3422, 0.2083, 0.0461]], "relaxed_in": "r²SCAN", "starting_structure": "a guess, made by putting other elements into another crystal's structure, and relaxing or resizing it with learned potentials", "slab": {"atoms": 60, "thickness_A": 17.1, "surface_cell": {"a": 5.62, "b": 7.98, "gamma": 90.3}}}, "ground_state": {"method": "r²SCAN", "program": "dft", "energy_above_hull_meV_per_atom": 0, "magnetic_order": "none"}, "run_times": {"this_property": ["The learned potential PET-OMat, first guess at the structure, which DFT may not use (20 atoms): 12 s on 4 vCPUs (AMD EPYC).", "The learned potential PET-OMat, screening and relaxations of candidate slabs, 4 runs (at most 128 atoms): from 64 s (1 face) to 5.7 min (14 faces) on 16 vCPUs, summing to 10 min.", "r²SCAN relaxation in a fixed cell, 6 runs (cell with vacuum): from 22 s (40 atoms, 9 k-points, 6 steps) to 55 s (60 atoms, 16 k-points, 5 steps) on 16 vCPUs (AMD EPYC), summing to 3.3 min.", "r²SCAN single point, 14 runs: from 10 s (20 atoms, 5×5×5 k-mesh) to 11 min (120 atoms, 50 k-points, cell with vacuum) on 16 vCPUs (AMD EPYC), summing to 23 min.", "r²SCAN single point, 6 runs: from 14 s (20 atoms, 4×4×4 k-mesh) to 44 s (40 atoms, 6 k-points, cell with vacuum) on 4 vCPUs (AMD EPYC), summing to 2.9 min.", "r²SCAN single point with band energies, 3 runs (60 atoms, cell with vacuum): from 71 s (12 k-points, bands at 22 k-points) to 89 s (12 k-points, bands at 29 k-points) on 16 vCPUs (AMD EPYC), summing to 3.9 min.", "r²SCAN single point with band energies, 2 runs (20 atoms, 36 k-points, bands at 1 k-point): 9 s each on 4 vCPUs (AMD EPYC).", "HSE06 single point with band energies (20 atoms, 36 k-points, bands at 4 k-points): 22 s on 16 vCPUs (AMD EPYC).", "HSE06 single point, 3 runs (40 atoms, cell with vacuum): from 58 s to 80 s (both of those: 6 k-points) on 16 vCPUs (AMD EPYC), summing to 3.3 min.", "Together these used 12 vCPU-hours.", "These runs were for 5 cuts of its faces together."]}}